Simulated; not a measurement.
{"formula": "UAl3", "space_group": "Pm-3m", "property": "relaxed structure and ground state", "method": {"name": "LAK", "program": "VASP 6.6.1", "in_general": "The crystal is relaxed with density functional theory in VASP, a plane-wave PAW code, using LAK, a meta-GGA functional, with spin. DFT starts from a learned potential's guess (PET-MAD or PET-OMat) where that lies near the starting structure, and from the starting structure too where the guess goes far. A few collinear magnetic orders are tried wherever a moment survives, and the relaxation keeps the starting symmetry unless such an order lowers it. All this is at 0 K, for perfectly ordered crystals, without zero-point energy, spin–orbit coupling, a Hubbard U or long-range dispersion forces. VASP gives the energies, forces and stresses, and our own optimiser moves the atoms and the cell, with the stress corrected for the finite cutoff.", "caveats": ["The moments on uranium are the spins alone, without the orbital moment, which opposes the spin and is usually as large or larger. The real moments on uranium, and their order, may be quite different, and in many such metals they vanish.", "Spin–orbit coupling, which is left out, splits the 5f bands of uranium, and DFT can miss strong correlation in them, so the real states at the Fermi level may be quite different."]}, "notes": ["The moments on uranium are the spins alone, without the orbital moment, which opposes the spin and is usually as large or larger. The real moments on uranium, and their order, may be quite different, and in many such metals they vanish.", "Uranium has no stable isotope, so this crystal is radioactive."], "caution": "Some of these results are doubtful; see the notes after them.", "structure": {"cell": {"a": 4.313}, "sites": [["U", "1a", 0, 0, 0], ["Al", "3c", 0, 0.5, 0.5]], "relaxed_in": "LAK", "starting_structure": "a calculated one from the Materials Project", "before_relaxation": {"space_group": "Pm-3m", "cell": {"a": 4.28}, "sites": [["U", "1a", 0, 0, 0], ["Al", "3c", 0, 0.5, 0.5]]}}, "values": {"volume_Å3_per_atom": 20.06, "density_g_per_cm3": 6.6, "formation_energy_eV_per_atom": -0.359, "band_gap_eV": 0.0, "magnetic_order": "antiferromagnetic", "net_spin_moment_μB_per_formula_unit": 0.0, "largest_atomic_spin_moment_μB": 2.39}, "notes_on_the_results": {"notes": ["Relaxed UAl₃: space group Pm-3m, 4 atoms in the primitive cell, 20.06 Å³ per atom, 6.60 g/cm³", "Neighbours: U has 12 Al at 3.05 Å [cuboctahedron]. Al has 4 U at 3.05 Å and 8 Al at 3.05 Å [cuboctahedron].", "Formation energy: −0.359 eV per atom, from distorted γ-U (space group Fmmm, antiferromagnetic in LAK, unlike the real metal; LAK puts this form 40 meV per atom lower than α-U) and fcc Al (space group Fm-3m).", "Magnetism: antiferromagnetic, with no net moment. Spins are opposed in all of the U–U pairs at 4.31 Å and in none at 6.10 Å. The spins form alternating (111) layers, 2.5 Å apart. The moments within atomic spheres, whose radii are about 0.4 of each atom's shortest bond and so grow with it, are U ±2.39 μB.", "This is the lowest state found from five collinear starts. On the structure relaxed from parallel spins, rougher runs with fewer k-points give the states these energies in meV per U, by the share of U–U pairs that are opposed: this order (all at 4.32 Å), −168; 2/3 at 4.32 Å, −120; 1/3 at 4.32 Å, −58; parallel, 0. With each relaxed and with the full k-points, this state lies 184 meV per U below parallel spins. The list leaves out the state without moments, which lies at +909.", "The fillings of the 5f orbitals in these states weren't compared, so some of the difference between them may not be a coupling of the spins. A test from parallel spins can end in the filling that they have here, and so can't rule that out.", "Band gap (LAK): none, so it is a metal. The density of states at the Fermi level, averaged over about 0.1 eV, is 0.45 per eV per atom. Spin–orbit coupling, which is left out, splits the 5f bands of uranium, and DFT can miss strong correlation in them, so the real states at the Fermi level may be quite different."]}, "run_times": {"this_calculation": ["VASP, LAK single point, 8 runs: from 39 s (4 atoms, 54 k-points, spin-polarised, light settings) to 4.3 min (8 atoms, 7×7×7 k-mesh, spin-polarised) on 4 vCPUs, summing to 14 min.", "The learned potential PET-OMat, finite-difference Hessian to precondition DFT's relaxation, 3 runs: from 7 s (8 atoms) to 13 s (4 atoms) on 4 vCPUs, summing to 29 s.", "VASP, LAK relaxation (4 atoms, 256 k-points, spin-polarised, 4 steps): 3.1 min on 4 vCPUs (AMD EPYC).", "VASP, LAK relaxation, 2 runs (spin-polarised, 3 steps): 2.2 min (4 atoms, 1,372 k-points) and 3.1 min (8 atoms, 5×5×5 k-mesh) on 16 vCPUs (AMD EPYC).", "VASP, LAK single point with band energies (8 atoms, 7×7×7 k-mesh, bands at 47 k-points, spin-polarised): 4.7 min on 16 vCPUs (Intel Xeon).", "Together these used 3.9 vCPU-hours."]}}